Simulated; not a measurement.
{"formula": "MnScBr6", "space_group": "C2/m", "property": "magnetic ground state among collinear orders", "method": {"name": "r²SCAN+U+rVV10 (U = 1.7 eV on Mn)", "program": "dft", "known_error": "On oxides and halides with a U in our tests, it told rightly whether a magnet has a net moment or is an antiferromagnet in 158 of 184, missed measured ordered moments by 0.3 μB on average, and gave an order to 10 of 11 that really have none. Its competing phases and elements may have used any of our builds. Put on one zero, their energies agreed within 0.13 meV per atom in nine of ten, but about one magnetic run in fifty ended in another state."}, "notes": ["The moments are spins alone, and a site's is that within a sphere whose radius is about 0.4 of its atom's shortest bond.", "A label such as Br2 counts that element's sites, in the structure's order.", "The polarisation is averaged over about 0.1 eV.", "Moments that are too large can reverse the polarisation's sign, as they do in iron."], "caution": "Some of these results are doubtful; see the notes after them.", "structure": {"cell": {"a": 6.529, "b": 11.209, "c": 6.543, "beta": 110.21}, "sites": [["Mn", "2a", 0, 0, 0], ["Sc", "2d", 0, 0.5, 0.5], ["Br", "4i", 0.2624, 0, 0.7444], ["Br", "8j", 0.2309, 0.1596, 0.2377]], "relaxed_in": "r²SCAN+U+rVV10 (U = 1.7 eV on Mn)", "starting_structure": "a calculated one from the Alexandria database"}, "values": {"magnetic_order": "ferromagnetic", "kind_of_order_is_decided_in_this_method": false, "net_moment_μB_per_formula_unit": 4.04, "magnetisation_T": 0.21, "site_moments_μB": {"Mn": 4.08, "Sc": 0.03, "Br2": -0.07}, "spin_polarisation_at_fermi_level_percent": 60, "list_of_orders": [{"order": "parallel spins", "energy_meV_per_magnetic_atom": 0}, {"order": "spins opposed in half of the Mn–Mn pairs at 6.49 Å and all at 6.54 Å", "energy_meV_per_magnetic_atom": 2.6}, {"order": "spins opposed in none of the Mn–Mn pairs at 6.49 Å and half at 6.54 Å", "energy_meV_per_magnetic_atom": 4.7}, {"order": "spins opposed in half of the Mn–Mn pairs at 6.49 Å and half at 6.54 Å", "energy_meV_per_magnetic_atom": 5.4}, {"order": "spins opposed in all of the Mn–Mn pairs at 6.49 Å and none at 6.54 Å", "energy_meV_per_magnetic_atom": 7.2}]}, "ground_state": {"method": "r²SCAN+U+rVV10", "program": "dft", "energy_above_hull_meV_per_atom": 102}, "notes_on_the_results": {"notes": ["By their coarse meshes of k-points, the list's energies can be several meV off.", "The magnetic order is undecided, since the lowest states are too close to rank with confidence. One of them has opposed spins and no net moment, and the values are for another.", "This is the lowest state found from ten collinear starts. The list's distances and energies, per Mn, are from rougher runs with fewer k-points, on the structure relaxed from parallel spins. With the full k-points, and relaxed only where that promised a gain, the best other state lies 2.5 meV per Mn higher. The list leaves out further states, from +7.4 up.", "The electrons with a U may settle in several states, and this is the lowest that a search found in this cell.", "It isn't a half-metal: the minority spin has a gap of 2.31 eV, but the Fermi level lies 0.05 eV below it.", "The crystal comes out as a metal with its U, which suits insulators: a U favours moments, and an order of charges or orbitals that would open a gap can be missed."]}}